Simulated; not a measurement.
{"formula": "TlAgSe2", "space_group": "P6_3/mcm", "property": "the band gap in LAK, TASK, mTASK or HLE17, semilocal stand-ins for a hybrid", "method": {"name": "a meta-GGA made for gaps, starting from the crystal as relaxed in r²SCAN+rVV10", "program": "VASP 6.6.1", "settings": {"functional": "HLE17"}, "run_in": "HLE17", "in_general": "Each meta-GGA is self-consistent on the ground state's structure and magnetic order, without spin–orbit coupling. Against measured gaps, our mean signed errors for s–p semiconductors and for insulators over 4.5 eV were: TASK +0.1 and −0.5 eV, mTASK +0.4 and +0.5, LAK −0.2 and −2.4, HLE17 −0.3 and −1.7, and r²SCAN −0.6 and −2.5. All were low for oxides with empty d shells, and TASK averaged −0.7 in oxides and fluorides. VASP gives the levels, and our own scripts find the band edges. Any check in GPAW calls Libxc through a wrapper of our own for LAK and HLE17, and makes some of its PAW files afresh.", "caveats": ["HLE17's authors scaled its exchange and correlation empirically, partly to match semiconductors' measured band gaps, and this crystal may have been among those used."]}, "caution": "Some of these results are doubtful; see the notes after them.", "structure": {"cell": {"a": 10.158, "c": 7.409}, "sites": [["Tl", "2a", 0, 0, 0.25], ["Tl", "4c", "1/3", "2/3", 0.25], ["Ag", "6g", 0.2939, 0, 0.25], ["Se", "12i", 0.2034, 0.4068, 0]], "relaxed_in": "r²SCAN+rVV10", "starting_structure": "a measured one from the Crystallography Open Database"}, "values": {"band_gap_in_HLE17_in_eV": 0, "excess_of_the_least_direct_gap_over_the_band_gap_in_HLE17_in_eV": null}, "notes_on_the_results": {"notes": ["Band gap in HLE17, by VASP, on the structure that r²SCAN+rVV10 gave: none, as the valence and conduction bands overlap, by at least 0.07 eV. It was run without spin, as the ground state has no moments, so a gap that needs moments, as a Mott insulator's does, would be missed.", "Band gap in r²SCAN+rVV10 itself, by our DFT code in the ground state: none, as the valence and conduction bands overlap, by at least 0.09 eV."], "on_the_method": {"caveats": ["This structure dates from 1965 and is probably wrong: it has flat rings of six Se, and most of its Tl has no bond to Se."]}}, "run_times": {"this_calculation": ["VASP, HLE17 ground state and band-edge search (24 atoms, 45 k-points): 29 min on 16 vCPUs (AMD EPYC)."]}}